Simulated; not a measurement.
{"formula": "Ca4TbO(BO3)3", "space_group": "Cm", "property": "band gap", "method": {"name": "HSE06, without phonons or spin–orbit coupling", "program": "our DFT code"}, "notes": ["Real 4f levels can lie within the gap, and absorb light below it.", "The remaining notes are on the crystal's structure and ground state.", "Tb is calculated as trivalent, with its 4f electrons held in the core, so their moment and levels are left out. Its PAW file is pslibrary's, regenerated with an added f projector that was set by agreement with VASP."], "structure": {"cell": {"a": 8.064, "b": 15.968, "c": 3.536, "beta": 101.28}, "sites": [["Ca", "4b", 0, 0.1122, 0], ["Ca", "4b", 0.1215, 0.3171, 0.3268], ["Tb", "2a", 0.3605, 0, 0.6739], ["B", "2a", 0.7324, 0, 0.3723], ["B", "4b", 0.309, 0.1938, 0.7545], ["O", "2a", 0.1879, 0, 0.0945], ["O", "2a", 0.5581, 0, 0.2757], ["O", "4b", 0.1508, 0.1722, 0.5574], ["O", "4b", 0.3188, 0.4252, 0.4205], ["O", "4b", 0.3298, 0.2683, 0.9521], ["O", "4b", 0.4458, 0.1414, 0.75]], "relaxed_in": "r²SCAN", "starting_structure": "a calculated one from the Open Quantum Materials Database"}, "values": {"band_gap_eV": 6.21, "gap_type": "direct", "valence_top_at": "Γ", "conduction_bottom_at": "Γ", "least_direct_gap_eV": 6.21}, "ground_state": {"method": "r²SCAN", "program": "our DFT code", "energy_above_hull_meV_per_atom": 2, "band_gap_eV": 5.11, "magnetic_order_without_4f_moments": "none"}, "notes_on_the_results": {"notes": ["The remaining notes are on the crystal's structure and ground state.", "Tb's filled 4f level can really lie above the anions' bands, and narrow the gap greatly. Tb₂O₃'s measured optical gap is 3.8 eV (quoted by Gillen et al., arXiv:1208.0503), while in our test HSE06 gave 5.1 with Tb's 4f shell frozen."], "on_the_method": {"known_error": "In our tests on 19 crystals other than halides to which it gave over 6 eV, HSE06 missed the measured gap, mostly an edge of absorption, by 0.65 eV on average, and was usually too narrow."}}, "run_times": {"this_property": ["Our DFT code, HSE06 single point with band energies (18 atoms, 24 k-points, bands at 3 k-points): 72 s on 16 vCPUs (AMD EPYC)."]}}